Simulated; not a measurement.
{"formula": "K3AgMn2Cl9", "space_group": "P-3m1", "property": "magnetocrystalline anisotropy and orbital moments", "method": {"name": "r²SCAN with spin–orbit coupling, by second variation with a local stand-in for r²SCAN's exchange–correlation kernel in the spins' response", "program": "dft", "known_error": "On 20 ferromagnetic metals in our tests, given their measured structures and orders, it had the measured easy direction for 15 and the anisotropy constant within a factor of two for 10, but another order can reverse its sign."}, "notes": ["The finest k-mesh has 1,080 points, with 203 empty bands and a smearing of 0.1 eV.", "An element's sites are numbered as they come in the structure.", "The remaining notes are on the crystal's structure and ground state.", "r²SCAN+U+rVV10 can choose the wrong magnetic order, or give one to a crystal that really has none."], "caution": "The crystal's structure or ground state is in some doubt; see the notes after the results.", "structure": {"cell": {"a": 7.06, "c": 8.678}, "sites": [["K", "1a", 0, 0, 0], ["K", "2d", "1/3", "2/3", 0.3426], ["Ag", "1b", 0, 0, 0.5], ["Mn", "2d", "1/3", "2/3", 0.834], ["Cl", "3e", 0.5, 0, 0], ["Cl", "6i", 0.1707, 0.8293, 0.6744]], "relaxed_in": "r²SCAN+U+rVV10 (U = 1.7 eV on Mn)", "starting_structure": "a calculated one from the Alexandria database"}, "values": {"anisotropy_constant_MJ_per_m3": null}, "ground_state": {"method": "r²SCAN+U+rVV10", "program": "dft", "energy_above_hull_meV_per_atom": 20, "magnetic_order": "ferromagnetic"}, "notes_on_the_results": {"notes": ["None of the figures below is given as a value, since it is an oxide or a halide that comes out as a metal, which is often false and then spoils the anisotropy.", "Spin–orbit coupling is added to the collinear state by second variation. In r²SCAN the spin moments within atomic spheres are Ag −0.14, Mn 4.17, Cl1 0.03 μB. This calculation leaves out the U, so its moments and gap differ from the ground state's. The net spin moment gives μ₀M = 0.28 T.", "The easy axis comes out as c. Spins at right angles to it, along a, cost 0.0000 meV per magnetic atom more, so K = 0.0000 MJ/m³, to within about 0.0011 from the k-points and their smearing.", "Orbital moments within atomic spheres, in second variation, with the spins along c and then along a, and positive where parallel to the atom's spin: Ag 0.025 and 0.026; Mn −0.003 and −0.003 μB.", "The remaining notes are on the crystal's structure and ground state.", "The Mn ions lie on a symmetry axis and, by a rough count from the net moment, may have their d level partly filled, and no run started from a Jahn–Teller distortion that alternates from ion to ion. So r²SCAN+U+rVV10 could have missed a gap that needs such a distortion, or an order of the orbitals or charges.", "The ground state's Fermi level lies about 0.6 eV below a gap of about 2.7 eV, with 1 hole between them for every 15 atoms.", "The crystal comes out as a metal with its U, which suits insulators: a U favours moments, and an order of charges or orbitals that would open a gap can be missed."]}, "run_times": {"this_property": ["r²SCAN single point with force-theorem magnetic anisotropy, 2 runs (15 atoms, 135 k-points, spin-polarised): 77 s and 4.6 min (1,080-point k-mesh for the non-self-consistent bands) on 16 vCPUs (Intel Xeon).", "pymatgen, Ewald sums of magnetic dipoles: 1 s on 4 vCPUs (AMD EPYC).", "Together these used 94 vCPU-minutes."]}}